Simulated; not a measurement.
{"formula": "LaZn2As2", "space_group": "P-3m1", "property": "Bader charges", "method": {"name": "r²SCAN, with Bader's analysis of the density", "program": "our DFT code", "known_error": "In our tests on over 100 crystals, our DFT code's and VASP's mean charges of an element differed by 0.01 e in the median, and by about 0.3 e at most, in perchlorates, where our DFT code's match a calculation with all the electrons."}, "notes": ["A Bader charge is not an oxidation state: in a salt it's usually smaller, and in an alloy it also counts how the atoms share the space.", "Our own script averages the atoms' charges, and gives any maximum of the density on a bond between two like atoms of a non-metal or metalloid to those atoms.", "Electrons between the atoms, as in an electride, count as an atom's unless the density has a maximum there."], "structure": {"cell": {"a": 4.297, "c": 6.883}, "sites": [["La", "1a", 0, 0, 0], ["Zn", "2d", "1/3", "2/3", 0.3547], ["As", "2d", "1/3", "2/3", 0.7254]], "relaxed_in": "r²SCAN", "starting_structure": "a calculated one from the Alexandria database"}, "values": {"mean_charges_e": {"La": 1.53, "Zn": 0.46, "As": -1.22}, "mean_basin_volumes_Å3": {"La": 23.0, "Zn": 15.7, "As": 27.8}}, "ground_state": {"method": "r²SCAN", "program": "our DFT code", "energy_above_hull_meV_per_atom": 71, "magnetic_order": "none"}, "run_times": {"this_property": ["Our DFT code, r²SCAN single point with Bader charges (5 atoms, 972 k-points): 16 s on 4 vCPUs (AMD EPYC)."]}}